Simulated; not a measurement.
{"material": "amorphous SiO₂/largely crystalline HfO₂ with an oxide layer of 75% Be and 25% Mg", "family": "dipole layers between amorphous silica and largely crystalline hafnia", "design": {"dopant": "Be", "codopant": "Mg", "share": 25}, "added_cations_1e14_per_cm2": {"Be": 5.44, "Mg": 1.81}, "method": "Learned potentials made this structure. NEP89 quenched the two films, and PET-MAD relaxed them, and then, with every mass set to 25 u, melted the middle of the stack at 5000 K, held it at 3200 K for 4.5 ps, cooled it to 1400 K in 9 ps and then to 100 K, and relaxed it. r²SCAN at 500 eV (PAW, Γ point, dipole correction) then relaxed it for up to 12 steps, towards 0.12 eV/Å. Atoms tagged 0 stayed where the potentials put them, and those tagged 2 moved as one body. The undoped stacks' and crystalline oxides' values were calculated beforehand in the DFT code, with the same PAW files. A threshold shift is the vacuum step of a blank, which is the same stack with a layer of HfO₂, less this stack's.", "check_against_measurements": "This method missed its check: for six elements, differences between mean shifts were 0.32 V off, where 0.25 was allowed and predicting no change gives 0.44. That supports a large change's direction, and not its size. The other quantities are unchecked. No measured shift was compared for Be.", "limits": "There is no silicon channel, gate metal or fixed charge, and the layer was put at the interface by hand. The potentials have no explicit long-range electrostatics. PET-MAD's energies favour large dipoles more than r²SCAN's do, so it probably exaggerates differences between layers. The slab's free faces can set its gap. The melt's height is fixed by an assumed volume for each oxide, which the added thickness mostly repeats.", "note": "This is one small glass. Its step scatters from glass to glass by 0.6 to 1.2 V, depending on the layer, so only the mean of many is a prediction. A state's shares are as the DFT code divides it among the atoms, and another division would give other shares.", "zero_of_the_shifts": "The blank only adds HfO₂ to HfO₂, which should shift nothing, yet its vacuum step lies 0.26 ± 0.05 V from that of the stack with no layer, for an unknown cause. So the zero of these shifts is unsure by about that much, and those from the blank were mostly more negative than the measured ones.", "threshold_shift_of_all_cells_V": {"mean": 0.016, "standard_error": 0.08, "cells": 127, "mean_from_the_stack_with_no_layer": 0.277}, "r2SCAN": {"vacuum_step_hafnia_less_silica_eV": -2.151, "slab_gap_eV": 4.167, "highest_filled_state_shares": {"O": 0.94, "Si": 0.03, "Hf": 0.01, "Be": 0.02, "Mg": 0.0}, "lowest_empty_state_shares": {"O": 0.39, "Si": 0.0, "Hf": 0.6, "Be": 0.0, "Mg": 0.0}, "threshold_shift_V": 0.507, "largest_force_left_eV_per_angstrom": 0.073, "dopants": {"Be": {"effective_coordination_number": 3.03, "oxygen_bond_angstrom": 1.564, "share_of_its_oxygens_on_Si": 0.31, "share_of_its_oxygens_on_Hf": 0.69}, "Mg": {"effective_coordination_number": 4.45, "oxygen_bond_angstrom": 2.042, "share_of_its_oxygens_on_Si": 0.12, "share_of_its_oxygens_on_Hf": 1.0}}, "Si_O_Si_bridges": 43, "oxygens_on_one_Si": 10, "O_O_bonds": 0}, "structure_from_the_learned_potentials": {"cell_angstrom": [10.5, 10.5, 28.0], "elements": "O O O O O O Si Si Si O O O Si O Si Si Si Si O O O O O Si O O O Si O O Si O O O Si O O O Si O O Si O O O O O Si Si O Si O O O O O Si O O Si O Si O Si Si Si O O Si O O O O Hf Hf O Hf Hf O O Hf O O O Hf O O O O O O O Hf O Hf O O O O O Hf Hf O O O Hf Hf Hf O Hf O Hf O O O Hf O Hf O O O O O Hf O O O O O Hf O O Hf O Hf O O O Hf O O Hf Hf O Be O O O Be O Be O O Be Mg O Mg Be Be O", "tags": "1100110000001101000110000111010110110110110000010000101110000101010101111222211212222121212221212122212221121111211212122121111222121111111122121111111111111111", "positions_angstrom": [[0.405, 5.901, 12.505], [3.917, 5.242, 10.773], [2.245, 6.961, 6.214], [9.739, 0.756, 5.427], [1.62, 1.102, 11.336], [6.948, 10.489, 10.701], [4.377, 3.445, 6.995], [8.325, 4.834, 6.776], [2.793, 5.748, 7.142], [3.972, 4.904, 6.363], [1.731, 2.239, 9.065], [9.006, 8.667, 5.755], [3.961, 9.05, 11.555], [3.931, 1.62, 16.678], [6.05, 4.673, 9.003], [7.282, 0.62, 12.206], [5.438, 9.182, 6.832], [8.047, 7.608, 6.552], [8.058, 1.578, 7.198], [2.093, 3.628, 11.475], [3.873, 7.836, 10.523], [2.16, 9.079, 7.964], [0.265, 2.458, 7.004], [9.608, 6.411, 8.786], [4.755, 3.789, 8.556], [6.37, 4.072, 10.478], [4.744, 3.562, 12.606], [1.171, 10.083, 11.516], [3.973, 8.956, 6.156], [8.413, 6.847, 12.878], [6.451, 1.424, 7.076], [8.411, 1.772, 11.99], [0.079, 2.93, 13.13], [10.213, 9.863, 7.634], [9.338, 5.91, 11.978], [8.712, 4.403, 12.124], [1.187, 9.284, 5.557], [5.734, 6.252, 9.29], [9.44, 2.98, 11.947], [9.506, 5.06, 7.888], [9.37, 6.206, 10.364], [5.244, 4.624, 11.554], [5.422, 9.258, 8.475], [1.712, 4.614, 7.614], [3.032, 2.526, 6.882], [6.487, 8.022, 6.425], [5.645, 2.652, 6.364], [4.213, 6.497, 9.772], [9.346, 2.083, 6.338], [3.34, 6.514, 8.455], [2.411, 8.58, 6.429], [6.914, 4.845, 7.622], [6.082, 1.285, 13.022], [8.411, 7.38, 8.161], [0.629, 9.467, 10.113], [8.003, 9.992, 13.16], [1.344, 2.506, 10.613], [0.404, 7.352, 8.558], [8.251, 6.157, 5.839], [1.647, 2.975, 7.636], [6.047, 0.08, 6.272], [9.486, 10.02, 13.849], [5.942, 1.275, 8.609], [4.961, 6.88, 13.263], [10.173, 9.781, 6.013], [5.72, 10.461, 9.603], [8.738, 3.546, 5.854], [4.477, 10.321, 10.674], [0.667, 8.96, 8.578], [5.832, 5.995, 12.22], [3.512, 6.199, 13.507], [0.324, 6.751, 16.511], [5.463, 4.137, 18.949], [2.045, 4.34, 21.04], [9.042, 4.334, 21.046], [0.293, 0.198, 20.749], [0.298, 6.923, 22.142], [7.288, 8.306, 18.38], [5.496, 9.234, 18.948], [7.296, 5.449, 20.762], [2.022, 4.909, 12.961], [7.296, 0.2, 20.756], [5.547, 5.779, 22.573], [0.277, 2.92, 20.558], [3.794, 1.67, 22.142], [7.046, 1.947, 16.708], [2.043, 0.53, 22.559], [8.723, 3.599, 15.454], [5.542, 2.968, 22.526], [2.148, 9.286, 18.903], [2.053, 8.223, 22.505], [3.812, 8.172, 20.553], [0.289, 1.671, 22.141], [5.519, 1.617, 18.779], [3.803, 6.925, 22.141], [9.747, 8.8, 14.846], [9.049, 8.22, 22.519], [3.942, 4.137, 16.706], [2.049, 5.783, 22.565], [2.037, 2.97, 22.508], [5.548, 9.585, 21.037], [0.311, 7.932, 18.366], [9.045, 0.525, 22.566], [3.798, 0.2, 20.747], [5.553, 8.221, 22.516], [7.055, 2.947, 18.475], [0.384, 2.72, 18.399], [5.548, 4.334, 21.049], [1.979, 6.783, 18.48], [0.021, 2.834, 15.084], [9.386, 1.363, 18.087], [3.879, 2.795, 18.486], [5.54, 0.525, 22.564], [8.969, 3.976, 18.799], [2.11, 4.119, 18.704], [7.292, 1.671, 22.148], [0.224, 4.175, 16.959], [9.044, 9.584, 21.039], [0.362, 9.711, 17.284], [9.051, 5.778, 22.57], [3.802, 2.921, 20.56], [8.487, 6.537, 15.476], [3.8, 5.447, 20.757], [2.203, 0.235, 17.297], [7.237, 9.657, 16.975], [5.83, 6.97, 17.779], [3.792, 9.511, 16.954], [9.036, 2.968, 22.524], [7.29, 2.918, 20.563], [2.046, 9.589, 21.033], [9.109, 9.333, 18.978], [0.294, 5.446, 20.756], [3.807, 8.041, 18.304], [9.567, 0.899, 14.796], [8.987, 5.265, 16.975], [8.916, 6.893, 18.259], [1.642, 4.363, 14.882], [5.685, 3.237, 14.977], [2.027, 5.361, 16.935], [3.596, 6.67, 16.611], [0.292, 8.171, 20.556], [7.3, 6.925, 22.148], [5.361, 5.703, 16.34], [7.302, 8.169, 20.558], [7.141, 3.205, 15.745], [10.26, 2.891, 10.556], [1.067, 1.807, 16.52], [5.977, 6.696, 14.609], [9.829, 10.43, 18.209], [2.473, 9.313, 12.096], [4.481, 2.857, 15.888], [0.058, 10.021, 12.655], [7.003, 4.535, 16.935], [9.787, 7.443, 15.431], [5.51, 0.218, 17.356], [2.142, 1.532, 18.801], [8.356, 0.601, 16.31], [7.662, 6.723, 14.172], [5.559, 2.619, 13.477], [4.856, 8.449, 12.807]]}, "structure_after_r2SCAN": {"cell_angstrom": [10.5, 10.5, 28.0], "elements": "O O O O O O Si Si Si O O O Si O Si Si Si Si O O O O O Si O O O Si O O Si O O O Si O O O Si O O Si O O O O O Si Si O Si O O O O O Si O O Si O Si O Si Si Si O O Si O O O O Hf Hf O Hf Hf O O Hf O O O Hf O O O O O O O Hf O Hf O O O O O Hf Hf O O O Hf Hf Hf O Hf O Hf O O O Hf O Hf O O O O O Hf O O O O O Hf O O Hf O Hf O O O Hf O O Hf Hf O Be O O O Be O Be O O Be Mg O Mg Be Be O", "tags": "1100110000001101000110000111010110110110110000010000101110000101010101111222211212222121212221212122212221121111211212122121111222121111111122121111111111111111", "positions_angstrom": [[0.325, 5.887, 12.552], [3.863, 5.226, 10.75], [2.245, 6.961, 6.214], [9.739, 0.756, 5.427], [1.556, 1.113, 11.355], [6.933, 10.421, 10.656], [4.377, 3.445, 6.995], [8.325, 4.834, 6.776], [2.793, 5.748, 7.142], [3.972, 4.904, 6.363], [1.731, 2.239, 9.065], [9.006, 8.667, 5.755], [3.956, 9.055, 11.54], [3.841, 1.423, 16.499], [6.05, 4.673, 9.003], [7.222, 0.562, 12.148], [5.438, 9.182, 6.832], [8.047, 7.608, 6.552], [8.058, 1.578, 7.198], [1.973, 3.66, 11.417], [3.848, 7.827, 10.529], [2.16, 9.079, 7.964], [0.265, 2.458, 7.004], [9.608, 6.411, 8.786], [4.755, 3.789, 8.556], [6.342, 4.05, 10.474], [4.655, 3.494, 12.533], [1.165, 10.075, 11.504], [3.973, 8.956, 6.156], [8.314, 6.826, 12.807], [6.451, 1.424, 7.076], [8.303, 1.752, 11.938], [-0.015, 2.829, 13.037], [10.213, 9.863, 7.634], [9.28, 5.887, 11.956], [8.662, 4.377, 12.066], [1.187, 9.284, 5.557], [5.727, 6.245, 9.316], [9.35, 2.939, 11.865], [9.506, 5.06, 7.888], [9.376, 6.2, 10.358], [5.179, 4.581, 11.518], [5.422, 9.258, 8.475], [1.712, 4.614, 7.614], [3.032, 2.526, 6.882], [6.487, 8.022, 6.425], [5.645, 2.652, 6.364], [4.199, 6.493, 9.771], [9.346, 2.083, 6.338], [3.34, 6.514, 8.455], [2.411, 8.58, 6.429], [6.914, 4.845, 7.622], [5.994, 1.188, 12.954], [8.411, 7.38, 8.161], [0.638, 9.467, 10.106], [7.946, 9.927, 13.082], [1.265, 2.492, 10.583], [0.404, 7.352, 8.558], [8.251, 6.157, 5.839], [1.647, 2.975, 7.636], [6.047, 0.08, 6.272], [9.425, 9.891, 13.764], [5.942, 1.275, 8.609], [4.911, 6.855, 13.228], [10.173, 9.781, 6.013], [5.702, 10.456, 9.579], [8.738, 3.546, 5.854], [4.457, 10.325, 10.654], [0.667, 8.96, 8.578], [5.766, 5.941, 12.202], [3.461, 6.182, 13.491], [0.263, 6.6, 16.361], [5.366, 3.892, 18.798], [1.948, 4.077, 20.884], [8.946, 4.07, 20.89], [0.197, -0.065, 20.592], [0.202, 6.66, 21.985], [7.191, 8.086, 18.221], [5.404, 9.005, 18.796], [7.2, 5.186, 20.605], [1.97, 4.904, 12.914], [7.2, -0.064, 20.599], [5.451, 5.516, 22.416], [0.181, 2.657, 20.401], [3.698, 1.407, 21.985], [6.972, 1.76, 16.535], [1.947, 0.267, 22.402], [8.636, 3.431, 15.321], [5.445, 2.704, 22.369], [2.061, 9.054, 18.743], [1.957, 7.96, 22.348], [3.716, 7.909, 20.397], [0.193, 1.408, 21.984], [5.427, 1.376, 18.598], [3.707, 6.662, 21.984], [9.62, 8.649, 14.746], [8.952, 7.957, 22.362], [3.837, 3.936, 16.584], [1.953, 5.52, 22.408], [1.94, 2.707, 22.351], [5.452, 9.322, 20.88], [0.231, 7.723, 18.205], [8.948, 0.262, 22.41], [3.701, -0.064, 20.59], [5.457, 7.958, 22.36], [6.965, 2.712, 18.32], [0.293, 2.508, 18.25], [5.451, 4.071, 20.893], [1.882, 6.557, 18.358], [-0.061, 2.684, 14.968], [9.286, 1.142, 17.95], [3.787, 2.557, 18.333], [5.443, 0.262, 22.408], [8.879, 3.741, 18.658], [2.013, 3.877, 18.567], [7.196, 1.408, 21.992], [0.13, 4.0, 16.833], [8.948, 9.321, 20.883], [0.275, 9.527, 17.148], [8.955, 5.514, 22.414], [3.706, 2.658, 20.404], [8.413, 6.369, 15.368], [3.704, 5.184, 20.6], [2.11, 0.026, 17.138], [7.138, 9.443, 16.822], [5.748, 6.741, 17.64], [3.697, 9.296, 16.806], [8.939, 2.705, 22.368], [7.194, 2.655, 20.407], [1.95, 9.326, 20.877], [9.012, 9.117, 18.821], [0.198, 5.183, 20.599], [3.722, 7.822, 18.148], [9.518, 0.759, 14.713], [8.881, 5.065, 16.846], [8.832, 6.68, 18.128], [1.596, 4.228, 14.78], [5.596, 3.133, 14.871], [1.944, 5.154, 16.812], [3.515, 6.46, 16.492], [0.196, 7.907, 20.399], [7.204, 6.662, 21.991], [5.265, 5.497, 16.193], [7.206, 7.906, 20.402], [7.062, 3.049, 15.619], [10.17, 2.826, 10.476], [1.0, 1.637, 16.395], [5.921, 6.63, 14.562], [9.74, 10.216, 18.071], [2.48, 9.343, 12.104], [4.372, 2.688, 15.742], [0.032, 9.915, 12.614], [6.913, 4.342, 16.815], [9.714, 7.27, 15.302], [5.407, -0.007, 17.15], [2.052, 1.29, 18.663], [8.264, 0.391, 16.177], [7.574, 6.649, 14.102], [5.468, 2.532, 13.378], [4.844, 8.431, 12.791]]}, "run_times": ["melt and quench of 2 cells with the learned potential PET-MAD, 64 runs (160 atoms): 1,995 to 9,053 s each on 4 vCPUs (AMD EPYC, Intel Xeon).", "r²SCAN relaxation, 128 runs (160 atoms): 138 to 1,126 s each on 16 vCPUs (AMD EPYC, Intel Xeon).", "HSE06 single point, 4 runs (160 atoms): 583 to 738 s each on 16 vCPUs (Intel Xeon)."]}